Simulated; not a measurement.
{"formula": "Pd8Zn2P", "space_group": "P4/mmm", "property": "orbital make-up of the electronic states", "method": {"name": "r²SCAN, with Löwdin's projections of the states", "program": "our DFT code", "known_error": "In our tests on 61 crystals, our DFT code and VASP agreed within 0.05 eV on a centre and 1 point on a share nine times in ten, but another choice of orbitals often changes a share by 10 to 60% of itself, and typically moves a centre by 0.1 eV, or by 0.3 for an early metal's d and 0.7 for a metal's p."}, "notes": ["Our DFT code projects the states on free atoms' orbitals, made orthogonal by Löwdin's method, and our own script averages over energy, so counts and shares are approximate.", "A shell's centre is the mean energy of the middle 80% of its filled states, over all its element's atoms, and its marks are the means around their 10% and 90% points. Its count includes its share of the bonds, so a formally empty shell has one too.", "In our tests against measurement (in arXiv:1505.05245 and arXiv:2007.11150), r²SCAN put the d states of Zn and Cd 1.6 to 3.2 eV too high.", "Energies are from the Fermi level, and states are counted down to −12 eV, or −17 for Zn 3d and P 3p. A shell may have gaps between its marks, so its centre is a mean and needn't be a level. Weight in a distant band can pull a mark far out, and the centre too.", "Densities of states are of both spins, and are converged to about 5%, except beside narrow peaks and in dips. Those at the Fermi level are averaged over about 0.1 eV, so beside a steep edge they take in its tail.", "The rest of the states lies in shells that aren't named, such as most elements' outer s, or in no orbital, as between the atoms. Most metals' empty p shells aren't projected on, so their neighbours' counts and shares take in part of that weight."], "values": {"filled_shells": {"Pd 4d": {"electrons_per_atom": 9.4, "centre_eV": -2.7, "lower_mark_eV": -4.9, "upper_mark_eV": -0.8}, "Zn 3d": {"electrons_per_atom": 10.0, "centre_eV": -6.88, "lower_mark_eV": -7.0, "upper_mark_eV": -6.3}, "P 3p": {"electrons_per_atom": 3.4, "centre_eV": -5.3, "lower_mark_eV": -6.9, "upper_mark_eV": -1.0}}, "states_at_the_fermi_level_per_eV_per_atom": 0.57, "mean_states_per_eV_per_atom_in_ranges_from_the_fermi_level": {"−1.5 to 0 eV": 1.23, "−0.3 to 0 eV": 0.97, "0 to 0.3 eV": 0.38, "0 to 1.5 eV": 0.27}, "shares_at_the_fermi_level_percent": {"Pd 4d": 70, "P 3p": 6, "Zn 3d": 1, "the rest": 24}, "states_at_the_fermi_level_per_eV_per_atom_of_its_element": {"Pd 4d": 0.55, "Zn 3d": 0.017, "P 3p": 0.37}}, "structure": {"cell": {"a": 3.884, "c": 10.692}, "sites": [["Pd", "2e", 0, 0.5, 0.5], ["Pd", "2g", 0, 0, 0.3173], ["Pd", "4i", 0, 0.5, 0.1317], ["Zn", "2h", 0.5, 0.5, 0.3182], ["P", "1a", 0, 0, 0]], "relaxed_in": "r²SCAN", "starting_structure": "a calculated one, made by putting other elements into a structure from the Materials Project or the Crystallography Open Database and relaxing it with the learned potential PET-OMat"}, "ground_state": {"method": "r²SCAN", "program": "our DFT code", "energy_above_hull_meV_per_atom": 26, "magnetic_order": "none"}, "notes_on_the_results": {"notes": ["Within 1.5 eV of the Fermi level the density of states, per eV and atom and averaged over about 0.1 eV, is highest (2.07) at −1.40 eV. Within 1.5 eV of the Fermi level it is lowest (0.21) at +0.55 eV."]}, "run_times": {"this_property": ["Our DFT code, r²SCAN single point with density of states (11 atoms, 324 k-points, 1,734-point k-mesh for the density of states): 18 s on 16 vCPUs (AMD EPYC)."]}}